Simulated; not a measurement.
{"material": "amorphous Co₅₀Fe₂₁Ti₁₇Nb₁₂", "nominal_atomic_percent": {"Co": 50.0, "Fe": 21.0, "Nb": 12.0, "Ti": 17.0}, "how_its_cells_were_made": "The learned potential PET-OMat-S 1.0 cooled 4 melts of about 100 atoms (starting temperature 1600 to 1800 K) at 13 to 14 K/ps, with its pressure corrected to DFT's, to 45% of their starting temperature, and then to 300 K in a few ps. VASP, in r²SCAN at one k-point, with collinear spin from a ferromagnetic start, then relaxed each glass's atoms and volume at 0 K. So fast a quench leaves more disorder than a real glass has, and the composition may really crystallise or unmix.", "cell": "Number 1 of 4. One cell's values scatter about the glass's.", "atoms_in_the_cell": {"Co": 50, "Fe": 21, "Nb": 12, "Ti": 17}, "structure": {"method": "A learned potential's quench, relaxed in r²SCAN by VASP.", "cubic_cell_side_angstrom": 10.855, "positions_angstrom": {"Co": [[1.02, 3.67, 5.9], [8.6, 8.87, 4.86], [8.08, 3.11, 3.0], [9.94, 3.71, 7.36], [0.39, 0.73, 3.4], [3.26, 3.17, 6.92], [2.07, 3.62, 10.7], [3.84, 7.78, 10.66], [0.53, 5.67, 7.34], [7.0, 0.84, 2.92], [9.12, 5.88, 8.21], [6.18, 7.06, 3.39], [1.55, 8.16, 7.06], [4.52, 1.53, 5.68], [2.98, 3.52, 4.42], [5.06, 5.27, 2.05], [2.66, 1.36, 10.68], [1.0, 10.61, 7.18], [9.47, 3.65, 0.95], [8.28, 1.87, 6.97], [0.57, 4.69, 1.31], [4.45, 2.89, 0.71], [2.29, 4.7, 8.61], [9.3, 9.96, 2.53], [5.0, 9.07, 1.96], [7.9, 7.68, 7.46], [3.08, 9.87, 5.9], [0.93, 8.74, 2.49], [6.88, 2.52, 5.05], [2.64, 10.01, 3.29], [0.96, 2.36, 1.44], [6.12, 3.43, 9.73], [8.95, 3.71, 5.25], [6.79, 2.12, 0.89], [6.79, 0.24, 5.77], [9.94, 8.6, 0.42], [0.02, 4.48, 9.68], [5.5, 9.39, 10.16], [10.67, 5.52, 5.15], [4.38, 8.31, 4.16], [10.6, 1.63, 6.06], [3.91, 7.69, 6.55], [1.52, 8.46, 10.78], [9.18, 10.29, 6.55], [7.76, 1.35, 9.74], [2.03, 6.01, 0.01], [2.95, 6.89, 8.64], [5.68, 6.21, 5.92], [10.38, 7.46, 3.87], [5.01, 10.35, 7.33]], "Fe": [[4.95, 0.61, 1.57], [4.9, 4.94, 7.92], [9.34, 10.65, 10.41], [7.31, 4.48, 7.0], [3.21, 0.92, 7.81], [3.83, 2.94, 9.2], [4.08, 5.75, 4.09], [10.71, 2.01, 10.32], [2.8, 1.49, 2.52], [9.91, 0.95, 8.29], [8.06, 8.09, 9.89], [1.15, 10.85, 9.49], [10.26, 7.66, 6.42], [5.08, 3.95, 5.65], [6.92, 9.43, 3.34], [9.41, 5.22, 2.93], [0.23, 6.87, 1.55], [6.79, 4.82, 4.03], [1.43, 5.48, 3.53], [6.98, 5.66, 9.37], [2.88, 4.15, 2.1]], "Nb": [[8.89, 0.94, 4.45], [0.09, 3.14, 3.59], [8.3, 6.36, 5.27], [6.19, 7.26, 0.72], [2.06, 1.29, 5.24], [0.61, 10.73, 1.14], [5.19, 2.9, 3.14], [10.11, 9.12, 8.54], [5.91, 2.15, 7.58], [7.32, 10.21, 8.37], [4.37, 5.27, 10.52], [6.25, 8.68, 5.84]], "Ti": [[0.45, 6.92, 9.35], [9.17, 1.43, 1.53], [7.06, 4.51, 1.21], [2.02, 7.72, 4.72], [4.81, 10.8, 4.09], [3.15, 7.2, 2.02], [0.2, 9.8, 4.91], [9.15, 5.96, 0.07], [5.14, 0.83, 9.95], [8.48, 7.56, 2.34], [3.07, 9.34, 8.65], [1.19, 2.49, 8.22], [3.19, 9.97, 0.71], [8.54, 3.5, 9.4], [7.26, 10.13, 0.8], [5.54, 7.56, 8.54], [2.78, 5.51, 6.24]]}}, "density": {"method": "The volume that VASP's r²SCAN gave after the learned potential's quench.", "known_error": "Against 31 measured amorphous metals it was 3% high on average, and its root-mean-square error in a change was 9%.", "g_per_cm3": 7.85}}